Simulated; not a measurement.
{"formula": "Rb2(C6HO4Cl2)2(C6H2O4Cl2)·6H2O", "space_group": "P-1", "property": "orbital make-up of the electronic states", "method": {"name": "r²SCAN+rVV10, with Löwdin's projections of the states", "program": "our DFT code", "known_error": "In our tests on 61 crystals, our DFT code and VASP agreed within 0.05 eV on a centre and 1 point on a share nine times in ten, but another choice of orbitals often changes a share by 10 to 60% of itself, and typically moves a centre by 0.1 eV, or by 0.3 for an early metal's d and 0.7 for a metal's p."}, "notes": ["Our DFT code projects the states on free atoms' orbitals, made orthogonal by Löwdin's method, and our own script averages over energy, so counts and shares are approximate.", "A shell's centre is the mean energy of the middle 80% of its filled states, over all its element's atoms, and its marks are the means around their 10% and 90% points. Its count includes its share of the bonds, so a formally empty shell has one too.", "What a shell has below the lowest energy that is counted, as in the 2s bands of N, O and F, is left out, so its count can be short.", "Energies are from the valence-band top, and states are counted down to −12 eV, or −17 for Rb 4p. A shell may have gaps between its marks, so its centre is a mean and needn't be a level. Weight in a distant band can pull a mark far out, and the centre too.", "The shares of the highest filled and the lowest empty state are means over any states that are degenerate with them. Those within 0.3 eV can differ, since a flatter band nearby can outweigh that state.", "The rest of the states lies in shells that aren't named, such as most elements' outer s, or in no orbital, as between the atoms. Most metals' empty p shells aren't projected on, so their neighbours' counts and shares take in part of that weight.", "These states are calculated without spin–orbit coupling, which would split Rb 4p.", "The remaining notes are on the crystal's structure and ground state.", "The gap in r²SCAN+rVV10 is typically 20 to 30% too narrow, by our tests."], "caution": "The crystal's structure or ground state is in some doubt; see the notes after the results.", "structure": {"cell": {"a": 9.085, "b": 9.1, "c": 9.418, "alpha": 93.26, "beta": 97.67, "gamma": 117.9}, "sites": [["Rb", "2i", 0.1701, 0.2611, 0.0512], ["H", "2i", -0.0067, 0.3363, 0.5475], ["H", "2i", 0.0455, 0.9397, 0.7001], ["H", "2i", 0.0871, 0.2219, 0.4119], ["H", "2i", 0.162, 0.4857, 0.5195], ["H", "2i", 0.144, 0.0445, 0.3989], ["H", "2i", 0.2314, 0.4001, 0.7164], ["H", "2i", 0.3674, 0.5553, 0.8281], ["H", "2i", 0.433, 0.3697, 0.804], ["C", "2i", 0.3122, 0.7909, 0.1621], ["C", "2i", 0.312, 0.9444, 0.1365], ["C", "2i", 0.3334, 0.9862, 0.4679], ["C", "2i", 0.3564, 0.8362, 0.4933], ["C", "2i", 0.3688, 0.9141, 0.8174], ["C", "2i", 0.3713, 0.0689, 0.804], ["C", "2i", 0.4578, 0.7773, 0.1804], ["C", "2i", 0.4743, 0.1406, 0.4757], ["C", "2i", 0.4843, 0.1021, 0.1468], ["O", "2i", 0.0765, 0.1343, 0.3374], ["O", "2i", 0.1125, 0.3716, 0.5447], ["O", "2i", 0.1769, 0.952, 0.4414], ["O", "2i", 0.1826, 0.9565, 0.1061], ["O", "2i", 0.2282, 0.6986, 0.4847], ["O", "2i", 0.2446, 0.0901, 0.7807], ["O", "2i", 0.3087, 0.432, 0.8102], ["O", "2i", 0.4521, 0.6328, 0.1877], ["O", "2i", 0.4818, 0.2336, 0.1216], ["Cl", "2i", 0.1192, 0.6162, 0.1529], ["Cl", "2i", 0.1755, 0.7351, 0.7981], ["Cl", "2i", 0.4555, 0.3169, 0.4522]], "relaxed_in": "r²SCAN+rVV10", "starting_structure": "a measured one from the Crystallography Open Database"}, "values": {"filled_shells": {"Rb 4p": {"electrons_per_atom": 6.0, "centre_eV": -9.36, "lower_mark_eV": -9.5, "upper_mark_eV": -8.9}, "H 1s": {"electrons_per_atom": 0.4, "centre_eV": -8.01, "lower_mark_eV": -9.9, "upper_mark_eV": -4.9}, "C 2p": {"electrons_per_atom": 2.2, "centre_eV": -6.01, "lower_mark_eV": -10.0, "upper_mark_eV": -1.0}, "O 2p": {"electrons_per_atom": 4.7, "centre_eV": -4.49, "lower_mark_eV": -8.6, "upper_mark_eV": -1.5}, "Cl 3p": {"electrons_per_atom": 5.0, "centre_eV": -3.65, "lower_mark_eV": -6.9, "upper_mark_eV": -1.6}}, "shares_within_0.3_eV_of_the_valence_band_top_percent": {"C 2p": 49, "O 2p": 28, "Cl 3p": 21, "the rest": 2}, "shares_within_0.3_eV_of_the_conduction_band_bottom_percent": {"C 2p": 53, "O 2p": 42, "Cl 3p": 2, "the rest": 3}, "shares_of_the_highest_filled_state_percent": {"C 2p": 50, "O 2p": 24, "Cl 3p": 24, "the rest": 2}, "shares_of_the_lowest_empty_state_percent": {"C 2p": 54, "O 2p": 41, "Cl 3p": 3, "the rest": 2}}, "ground_state": {"method": "r²SCAN+rVV10", "program": "our DFT code", "energy_above_hull_meV_per_atom": 216, "magnetic_order": "none"}, "notes_on_the_results": {"notes": ["The highest energy at which Rb 4p holds most of the states is −9.27 eV, and the next band begins 0.25 eV above that.", "The remaining notes are on the crystal's structure and ground state.", "Its volume ends 7% smaller than in the measured structure from which it began.", "The crystal's strongest bonds, judged by their lengths, formed layers before its relaxation, and now form a three-dimensional network."]}, "run_times": {"this_property": ["Our DFT code, r²SCAN+rVV10 single point with density of states (60 atoms, 48 k-points, 294-point k-mesh for the density of states): 3.1 min on 16 vCPUs (AMD EPYC)."]}}